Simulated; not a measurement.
{"formula": "ZrNiPd", "space_group": "C2/m", "property": "relaxed structure and formation energy", "method": {"name": "r²SCAN", "program": "dft", "known_error": "On alloys and other crystals with few anions or none in our tests, it missed measured formation enthalpies by 0.05 eV per atom and volumes by 1.5% on average. Its competing phases and elements may have used any of our builds. Put on one zero, their energies agreed within 0.13 meV per atom in nine of ten, but about one magnetic run in fifty ended in another state."}, "notes": ["A learned potential took the relaxation's first steps, and DFT finished it. No distortion of lower symmetry was looked for, except any that an order of spins or orbitals brings, so the crystal may be unstable against one.", "The hull is built from a list of measured and predicted phases of these elements, in the same method. Most of those were relaxed by a learned potential and then loosely by DFT, which in a few left the potential's cell as it was.", "In our tests the cohesive energies of 22 transition metals missed by 0.4 eV per atom on average, and a compound carries its elements' errors in proportion.", "The states at the Fermi level are averaged over about 0.1 eV.", "The formation energy is relative to ω-Zr (lower in r²SCAN than its usual form), ferromagnetic fcc Ni and fcc Pd (ferromagnetic in r²SCAN, unlike the real metal; the moments lower that metal by about 10 meV per Pd atom).", "Our list of phases has no other structure of this formula, so none was compared."], "structure": {"cell": {"a": 9.066, "b": 3.332, "c": 6.75, "beta": 112.06}, "sites": [["Zr", "4i", 0.0025, 0, 0.2391], ["Ni", "4i", 0.3417, 0, 0.9463], ["Pd", "4i", 0.3278, 0, 0.3896]], "relaxed_in": "r²SCAN", "before_relaxation": {"source": "a calculated one from the Alexandria database", "space_group": "C2/m", "cell": {"a": 9.162, "b": 3.358, "c": 6.811, "beta": 112}, "sites": [["Zr", "4i", 0.0029, 0, 0.2397], ["Ni", "4i", 0.3414, 0, 0.9436], ["Pd", "4i", 0.3287, 0, 0.3918]]}}, "values": {"formation_energy_eV_per_atom": -0.552, "energy_above_hull_meV_per_atom": 77, "cohesive_energy_eV_per_atom": 5.37, "band_gap_eV": 0.0, "states_at_fermi_level_per_eV_per_atom": 0.64, "unenhanced_sommerfeld_coefficient_mJ_per_K2_per_mol_of_atoms": 1.5, "density_g_per_cm3": 9.01, "volume_Å3_per_atom": 15.75, "magnetic_order": "none", "dimensions_of_bonding": 3, "is_polar": false, "nearest_neighbours_Å": {"Zr–Ni": 2.58, "Zr–Pd": 2.73}, "neighbours": {"Zr": "5 Ni (2 at 2.58, 2 at 2.77 and 1 at 2.89 Å), 5 Pd (1 at 2.73, 2 at 2.74 and 2 at 2.92 Å) and 4 Zr (1 at 3.21, 2 at 3.33 and 1 at 3.54 Å)", "Ni": "5 Zr (2 at 2.58, 2 at 2.77 and 1 at 2.89 Å), 3 Ni (2 at 2.64 and 1 at 2.68 Å) and 3 Pd (2 at 2.77 and 1 at 3.04 Å)", "Pd": "5 Zr (1 at 2.73, 2 at 2.74 and 2 at 2.92 Å), 3 Ni (2 at 2.77 and 1 at 3.04 Å) and 5 Pd (1 at 2.91, 2 at 2.93 and 2 at 3.33 Å)"}, "lowest_mixture_of_other_formulas": [{"formula": "Zr2Ni2Pd", "space_group": "P4/mbm", "share_of_atoms": 0.556, "formation_energy_eV_per_atom": -0.562, "structure_is_from": "OQMD"}, {"formula": "ZrPd3", "space_group": "P6_3/mmc", "share_of_atoms": 0.296, "formation_energy_eV_per_atom": -0.847, "structure_is_from": "the Materials Project"}, {"formula": "ZrNi3", "space_group": "P6_3/mmc", "share_of_atoms": 0.148, "formation_energy_eV_per_atom": -0.441, "structure_is_from": "the Materials Project"}], "energy_above_that_mixture_meV_per_atom": 77}, "notes_on_the_results": {"notes": ["No lower state came from starting with parallel or opposed spins."]}, "run_times": {"relaxation_and_ground_state": ["The learned potential PET-OMat, first guess at the structure, which DFT may not use (6 atoms): 11 s on 4 vCPUs (Intel Xeon).", "r²SCAN single point, 10 runs (6 atoms): from 9 s (392 k-points, light settings) to 33 s (972 k-points) on 4 vCPUs, summing to 3.0 min.", "r²SCAN single point, 4 runs (12 atoms, spin-polarised, light settings): from 9 s (216 k-points) to 13 s (225 k-points) on 16 vCPUs, summing to 48 s.", "r²SCAN relaxation, 2 runs (6 atoms): 12 s (972 k-points, 5 steps) and 13 s (450 k-points, 7 steps) on 16 vCPUs.", "r²SCAN single point with band energies (6 atoms, 480 k-points, bands at 614 k-points): 7 s on 16 vCPUs (AMD EPYC).", "Together these used 34 vCPU-minutes."]}}